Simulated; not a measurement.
{"formula": "LaAg2F6", "space_group": "C2/m", "property": "magnetic ordering temperature, exchange couplings and magnons", "method": {"name": "r²SCAN linear response, with a classical Monte Carlo", "program": "The DFT code and UppASD 6.0.2"}, "notes": ["These values belong to the calculated collinear order, which may well not be the real one, and another order would have others.", "The spins are turned slightly, with all the electrons free to relax, and the energy is mapped on E = −Σ J e·e over pairs of unit vectors, so a positive J favours parallel spins.", "The Curie–Weiss temperature is much rougher than an ordering temperature, and can have the wrong sign where couplings compete.", "A coupling's neighbours are the number of such pairs that an atom of its first site has, on average.", "The remaining notes are on the crystal's structure and ground state.", "Without a U, r²SCAN can turn an insulating oxide or halide with moments into a metal.", "r²SCAN can give a metal moments that are too large, or that the real one lacks, and can choose the wrong order."], "caution": "Some of these results are doubtful; see the notes after them.", "structure": {"cell": {"a": 11.763, "b": 4.274, "c": 7.569, "beta": 124.77}, "sites": [["Ag", "4i", 0.1852, 0, 0.6304], ["La", "2a", 0, 0, 0], ["F", "4i", 0.005, 0, 0.6961], ["F", "4i", 0.2439, 0, 0.3269], ["F", "4i", 0.3772, 0, 0.955]], "relaxed_in": "r²SCAN", "starting_structure": "a calculated one from the Alexandria database"}, "values": {"curie_temperature_K": 38, "mean_field_temperature_K": 117, "curie_weiss_temperature_K": 117, "model_keeps_the_order": true, "magnon_bandwidth_meV": 264, "spin_wave_stiffness_meV_Å2": 104, "exchange_stiffness_pJ_per_m": 0.27, "mean_spins_with_what_they_induce_μB": {"Ag": 0.5}, "chief_couplings": [{"pair": "Ag–Ag", "distance_Å": 3.61, "neighbours": 1, "J_meV": 1.9}, {"pair": "Ag–Ag", "distance_Å": 3.77, "neighbours": 2, "J_meV": 0.36}, {"pair": "Ag–Ag", "distance_Å": 4.27, "neighbours": 2, "J_meV": 15.0}, {"pair": "Ag–Ag", "distance_Å": 5.6, "neighbours": 2, "J_meV": -0.32}, {"pair": "Ag–Ag", "distance_Å": 8.55, "neighbours": 2, "J_meV": -1.2}, {"pair": "Ag–Ag", "distance_Å": 12.82, "neighbours": 2, "J_meV": 0.12}, {"pair": "Ag–Ag", "distance_Å": 12.82, "neighbours": 4, "J_meV": 0.0}]}, "ground_state": {"method": "r²SCAN", "program": "dft", "energy_above_hull_meV_per_atom": 107, "magnetic_order": "ferromagnetic", "kind_of_order_is_decided_in_this_method": false}, "notes_on_the_results": {"notes": ["An oxide or a halide without a gap is often a false metal, whose couplings can be far from the real crystal's.", "In this calculation it is a metal. Divalent silver is like divalent copper, for which KCuF₃ came out over four times too warm, and it has hardly been tested here.", "All of one atom's couplings add up to: Ag +30.3 meV. The model fades them out between 12 and 24 Å, and each sum is of the faded ones, though the chief couplings are given whole.", "In the model this order is stable against every small turn, so no spiral, canting or other order lies lower.", "Moments this small change their size as they turn, which the model leaves out, so the temperatures may be wrong by a factor of two or more.", "The magnons are from linear spin-wave theory without anisotropy. Their stiffness is the geometric mean of three principal values that run from 22 to 800 meV Å². The higher magnons would be broadened by the electrons' spin flips. The model holds these small moments at a fixed size, so its magnons may be far off.", "The response is on a k-mesh of 675 points, with a smearing of 0.1 eV.", "A metal's distant couplings converge slowly. In our test on 142 metals of up to 16 atoms, by the force theorem, a k-mesh 1.5 times as fine, with the couplings faded out by 36 Å, changed the mean-field temperature by a median 1%. It changed those stiffnesses and magnon speeds that we would give as values by a median 3%, and one in ten by over 14%, and it reversed the order's stability against small turns in 9 of the metals.", "The remaining notes are on the crystal's structure and ground state.", "Started from a learned potential's guess instead, DFT relaxes the crystal into another form, with space group C2/m and 17.34 Å³ per atom, which is 11 meV per atom lower, and which the energy above the hull doesn't count.", "The magnetic order is undecided, since the lowest states are too close to rank with confidence."]}, "run_times": {"this_property": ["r²SCAN single point (9 atoms, 108 k-points, spin-polarised, light settings): 13 s on 4 vCPUs (AMD EPYC).", "r²SCAN single point with exchange couplings (9 atoms, 675 k-points, spin-polarised): 11 min on 8 vCPUs (Intel Xeon).", "UppASD, classical Heisenberg Monte Carlo temperature scan with the model's ground state and spin waves (2 spins and 739 couplings per cell, supercells of some thousands of spins): 1.8 min on 2 vCPUs (Intel Xeon).", "Together these used 94 vCPU-minutes."]}}